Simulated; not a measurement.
{"formula": "AgInS2", "space_group": "R-3m", "property": "surface energy and band edges", "of": {"face": "(1 1 -2 0)", "termination": "AgInS2, with AgInS2 at 1.89 Å beneath it as cut"}, "method": {"name": "r²SCAN on a slab, with HSE06 for the band edges that are marked so", "program": "dft", "known_error": "In our tests on ten faces, ionisation energies were on average 0.4 eV off in HSE06 and 0.8 in r²SCAN, and up to 1.1 and 1.7 too low (MgO), and seven faces' affinities 0.3 and 0.4 eV off on average, and up to 0.9 and 1.2; the surface energy is untested."}, "notes": ["The cut breaks 9.5 Ag–S (2.78 Å) and 9.5 In–S (2.65 Å) bonds per nm², for the two new faces together.", "The slab is bare and stoichiometric. A learned potential (PET-OMat) chose its cut and starting positions, from which r²SCAN relaxed it, with its middle held. A reconstruction may have been missed.", "The remaining notes are on the crystal's structure and ground state.", "The measured crystal that matches it was made under high pressure, and may be only metastable at normal pressure.", "A real form can lie above another if it is made at high pressure or temperature. DFT can also misrank two forms, as r²SCAN puts rutile above anatase, and hcp Co above bcc.", "r²SCAN puts Cu's and Ag's filled d levels too high, so such a compound's gap is typically 0.6 to 1.1 eV too narrow, and can close."], "caution": "Some of these results are doubtful; see the notes after them.", "values": {"surface_energy_J_per_m2": 0.4, "ionisation_energy_eV": 5.66, "electron_affinity_eV": 5.25, "ionisation_energy_hse06_eV": 6.03, "electron_affinity_hse06_eV": 5.12, "gap_at_face_eV": 0.4, "tensile_surface_stress_averaged_over_directions_N_per_m": -0.7, "outer_atoms_move_out_from_slab_middle_A": {"Ag": -1.42, "In": -0.21, "S": {"least": 0.48, "greatest": 0.72}}}, "structure": {"cell": {"a": 3.787, "c": 19.266}, "sites": [["Ag", "3a", 0, 0, 0], ["In", "3b", 0, 0, 0.5], ["S", "6c", 0, 0, 0.2442]], "relaxed_in": "r²SCAN", "starting_structure": "a calculated one from the Materials Project", "slab": {"atoms": 40, "thickness_A": 18.9, "surface_cell": {"a": 6.56, "b": 6.78, "gamma": 71.2}}}, "ground_state": {"method": "r²SCAN", "program": "dft", "energy_above_hull_meV_per_atom": 44, "magnetic_order": "none"}, "notes_on_the_results": {"notes": ["Relaxing forms new Ag–S bonds of 2.68 Å in place of severed ones.", "It moves Ag atoms by up to 2.5 Å, so the values are of a face that has rearranged, and may no longer end as it was cut.", "The remaining notes are on the crystal's structure and ground state.", "The crystal lies 44 meV per atom above another structure of this formula, a measured one (COD 1509402) in space group I-42d."]}, "run_times": {"this_property": ["The learned potential PET-OMat, first guess at the structure, which DFT may not use (4 atoms): 12 s on 4 vCPUs (AMD EPYC).", "The learned potential PET-OMat, screening and relaxations of candidate slabs, 3 runs (at most 128 atoms): from 82 s (1 face) to 4.8 min (13 faces) on 16 vCPUs (AMD EPYC), summing to 7.8 min.", "r²SCAN relaxation in a fixed cell, 6 runs (cell with vacuum): from 20 s (32 atoms, 18 k-points, 5 steps) to 79 s (40 atoms, 12 k-points, 13 steps) on 16 vCPUs, summing to 4.5 min.", "r²SCAN single point, 10 runs: from 14 s (40 atoms, 9 k-points, cell with vacuum) to 2.3 min (56 atoms, 75 k-points, cell with vacuum) on 16 vCPUs (AMD EPYC), summing to 6.4 min.", "r²SCAN single point, 6 runs: from 9 s (4 atoms, 416 k-points) to 19 s (8 atoms, 264 k-points) on 4 vCPUs (AMD EPYC), summing to 86 s.", "r²SCAN single point with band energies, 3 runs (cell with vacuum): from 36 s (32 atoms, 32 k-points, bands at 26 k-points) to 68 s (56 atoms, 20 k-points, bands at 20 k-points) on 16 vCPUs (AMD EPYC), summing to 2.4 min.", "r²SCAN single point with band energies, 2 runs (4 atoms, bands at 1 k-point): 5 s (196 k-points) and 5 s (256 k-points) on 4 vCPUs (AMD EPYC).", "HSE06 single point with band energies (4 atoms, 196 k-points, bands at 2 k-points): 13 s on 16 vCPUs (AMD EPYC).", "HSE06 single point, 4 runs: from 14 s (4 atoms, 196 k-points) to 24 min (40 atoms, 9 k-points, cell with vacuum) on 16 vCPUs (AMD EPYC), summing to 39 min.", "Together these used 16 vCPU-hours.", "These runs were for 4 cuts of its faces together."]}}